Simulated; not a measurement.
{"series": "Selective deposition: a molecule's loss from a layer of each inhibitor on bare cubic TaN(100), distorted, by NH₃ [ammonia]", "what_changes": "the inhibitor", "about": "These values are gathered from the members' own records, and the series may have further members that aren't given here. A pair of members is compared in the methods that have both. The methods disagree on it if two put it in opposite orders, each by more than any stated margin, and it's otherwise too close to tell if one is within that margin. Signs are counted likewise. A percentage is null where the mean size is within the margin. Agreement between methods doesn't show that they're right.", "quantities": [{"quantity": "the energy of the fastest reaction's top, from the reactants, in eV", "methods_and_checks": ["Each member is the first loss from one small, full layer, of a molecule from its better-held half (or of the nearest pairs, for a disulfide). A molecule's going back as it came is left out of the losses by heat. Which sorts were searched depends on what lies near those molecules, such as a proton of the face's, so a difference between members may be their packings' doing. A lower path, or another reaction altogether, may exist. Plane-wave PAW DFT on slabs in the DFT code. Learned potentials proposed the structures, r²SCAN+rVV10 converged them, and any other method is a single point on those. Energies have no zero-point terms. The fastest of the searched reactions is taken for each member, by transition-state theory at 250 °C and 10 Pa, so its sort can change along the series. No rate can exceed the gas's collisions with a site. A star marks what is bound to the surface, and an amorphous face is one small patch, whose sites may not be typical. A product can fall back until its by-product leaves, or until a further step uses it up, which is assumed to take a second. An H atom that splits off an arriving molecule on a metal is assumed not to return. This method's transition states missed our check against measurements: r²SCAN+rVV10 put 18 of 19, mostly of small molecules on silicon and metals, lower against the gas than experiments do, and was off by 0.38 eV on average (76% of their mean size, or 3.7 decades in a rate at 250 °C), and rev-vdW-DF2 by 0.30 eV (59%). A second check judged r²SCAN+rVV10's mean errors by pass marks that we fixed beforehand. Its measurements are mostly of small molecules, and its desorptions mostly of weakly bound ones, near 200 K. The 55 free-energy barriers to desorption from metals were 22% off, mostly too high, which passes, but is no better than guessing one value for all (rev-vdW-DF2 was 30% off, mostly too low, and misses). Without Au and Ag r²SCAN+rVV10's error is 32%, which would miss. The 31 on bare oxides and graphite were 18% off, which passes (rev-vdW-DF2 was 29% off, and misses). The 20 prefactors of desorption were 1.5 decades off, mostly too high, which only just passes, but is no better than guessing one value for all. The 16 free-energy barriers to a first reaction on metals were 26% off, mostly too low, which misses (rev-vdW-DF2 was 26% off, mostly too low, and misses). The 14 free-energy barriers to a layer's decomposition on metals were 51% off, mostly too high, which misses, and is no better than guessing one value for all (rev-vdW-DF2 was 50% off, and misses). The worst was four times too high, in a perfect layer that left its fragments no free site, and 3 more layers gave no value. The 10 chances that a precursor reacts at a collision were 4.2 decades off, too high in 8, which misses, and is no better than guessing one value for all (rev-vdW-DF2 was 4.0 decades off, too high in 8, and misses). About half of those references are our estimates from the dose that saturates a face, whereas the calculation is for its best site. The 12 chances that H₂ or CH₄ reacts at a collision with a metal were 1.6 decades off, too high in 12, which passes (rev-vdW-DF2 was 1.0 decades off, too high in 10, and passes). The 43 full layers' densities were 27% off, which misses. On metals the outcome was right for 42 of 43 molecules that react on heating, and 18 of 27 that leave whole, which misses. Another 5 of its slowest cases hadn't ended. No rate was checked for a precursor of Mo, Ru or Hf, on a native oxide, or for any precursor on a layer. These are calculated steps on ideal slabs, and no forecast of whether or where a film grows, even where the methods agree. A rule that we built on such steps called 22 of 50 published cases of selective deposition rightly (44%), where always saying “no selectivity” gets 25. Our TaN(100) has only three planes, which may be too few. "], "members": [{"member": "BuSH [butanethiol]", "note": "C₄H₉S* + NH₃ → BuSH + NH₂*. In r²SCAN+rVV10 its products lie 1.19 eV above that top, which can matter more to its rate. The face has rearranged under the bound molecule, in that 1 of its Ta–S bonds parted. The binding includes that, and no barrier to it was searched for. ", "r²SCAN+rVV10": 0.63, "rev-vdW-DF2": 0.9, "optB88-vdW": 0.93}, {"member": "SiMe₃(NMe₂) [(dimethylamino)trimethylsilane]", "note": "C₅H₁₄NSi* + NH₃ → SiMe₃(NMe₂) + NH₂*. A stretch of its way has no located saddle, and a higher one may lie there. In r²SCAN+rVV10 its products lie 0.27 eV above that top, which can matter more to its rate. The layer is crowded, in that its weakest molecule gains 0.5 eV less than a lone one in r²SCAN+rVV10. Any one molecule's loss can relieve that, so a fast loss may only thin the layer. ", "r²SCAN+rVV10": 0.17, "rev-vdW-DF2": 0.24, "optB88-vdW": 0.24}, {"member": "aniline", "note": "C₆H₆N* + NH₃ → aniline + NH₂*. In r²SCAN+rVV10 its products lie 1.30 eV above that top, which can matter more to its rate. ", "r²SCAN+rVV10": -0.12, "rev-vdW-DF2": -0.04, "optB88-vdW": -0.04}]}, {"quantity": "the fastest reaction's barrier from the bound molecule, in eV"}, {"quantity": "the fastest reaction's effective free-energy barrier G at 250 °C and 10 Pa, in eV, such that its rate for a site is (kT/h) exp(−G/kT)"}]}